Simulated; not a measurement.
{"material": "Fm-3m Co₂FeAl(111) on P6₃/mcm Mn₅Ge₃(0001)", "family": "joints between two conductors", "design": {"substrate": "Mn5Ge3", "film": "Co2FeAl", "fit": 1}, "method": "One abrupt interface between two stoichiometric slabs in vacuum, at 0 K, with the film strained to the substrate. Indices are on the axes of each space group's standard setting. Each crystal was relaxed beforehand in r²SCAN+rVV10 in VASP. The learned potential PET-MAD ranked its faces and endings, and with D3 chose the arrangement, and but for magnetic metals and some other magnets set the film's thinning and inner displacements and each slab's far face, which DFT holds as they are. r²SCAN+rVV10 in our DFT code (PAW, 480 eV, dipole correction) relaxed up to 6 Å on each side of the interface, and the same atoms of each slab alone, for up to three pairs of endings. The values are those of the pair with the highest work of separation less the cost of its two cuts, which is the potential's less what the bare slabs gain in DFT.", "check_against_measurements": {"summary": "The works were compared with published values for 30 pairs. The 6 pairs of solid elements, whose values rest on estimated surface energies, were 0.27 J/m² off (root mean square), but the 24 of a metal on a carbide, nitride or boride, mostly measured as liquid drops and then raised by 28% (the median by which the solid metals' calculated surface energies exceed their liquids' measured surface tensions), were 1.3 J/m² too high on average, and their differences hardly beat predicting none (1.15 against 1.26 J/m²). The work functions of 41 faces, nearly all of elements, were 0.31 eV off, and 0.11 eV too low on average. Works between other compounds, and the distance, are unchecked. About a fifth of the library was added after this comparison: most of its magnets, ordered alloys and semimetals, every crystal of over 24 atoms, and those with Pr, Nd or a noble gas.", "properties": {"work of separation": {"bar": "missed, with an error in a change of 1.18 J/m², against a bar of 0.45 and 1.44 for predicting no change", "least_change_taken_as_resolved": "1.45 J/m²"}, "contact potential": {"bar": "missed, with an error in a change of 0.41 eV, against a bar of 0.30 and 0.82 for predicting no change", "least_change_taken_as_resolved": "0.45 eV"}}}, "warnings": ["r²SCAN often makes a magnetic metal's moments too large, as it may Mn₅Ge₃'s.", "Only one relative direction of the two magnets' spins was tried, with their net moments parallel.", "Nothing tests how far the two crystals would react in time, or whether this interface could be grown. Other faces, endings or oxygen contents can give very different values."], "substrate": {"formula": "Mn5Ge3", "space_group": "P6_3/mcm", "lattice_lengths_A": [7.166, 7.166, 4.981], "face": "(0001)", "cells_in_the_ending": 1, "outer_planes_before_relaxing": "Mn₂, Mn₃Ge₃ at 1.2 Å, Mn₂ at 2.5 Å", "on_the_relaxed_bare_face": "each element's outermost atom lies at a depth of 0.0 Å for Mn and 1.1 Å for Ge", "bare_work_function_eV": 3.72}, "film": {"formula": "Co2FeAl", "space_group": "Fm-3m", "lattice_lengths_A": [5.644, 5.644, 5.644], "face": "(111)", "cells_in_the_ending": 1, "outer_planes_before_relaxing": "Co, Fe at 0.8 Å, Co at 1.6 Å, Al at 2.4 Å", "on_the_relaxed_bare_face": "each element's outermost atom lies at a depth of 0.0 Å for Co, 0.8 Å for Fe and 2.3 Å for Al", "note": "The lattice lengths are the unstrained crystal's, and the bare levels the strained film's.", "bare_work_function_eV": 4.14}, "fit": "3 cells of Co₂FeAl(111) on 1 of Mn₅Ge₃(0001), with [11-2] along [11-20], in 44.5 Å² and 88 atoms; the film is strained by +3.7% and +3.7% in the plane and −4.0% along its normal", "values": {"work_of_separation_J_per_m2": 4.31, "shortest_distance_across_A": 2.33, "contact_potential_eV": 0.42}, "standard_errors": {}, "definitions": {"work_of_separation_J_per_m2": "The energy to part the interface into two relaxed slabs, with the film still strained.", "shortest_distance_across_A": "The shortest distance between an atom of the substrate and one of the film.", "contact_potential_eV": "The film's work function less the substrate's, on the bare faces that join."}, "search": ["the learned potential PET-MAD, with D3's dispersion, relaxed 126 placings of 9 pairs of endings, and has a work of separation of 5.46 J/m² for this one", "Mn₅Ge₃ ends, before relaxing and in one cell of its face, in Mn₂, Mn₃Ge₃ at 1.2 Å, Mn₂ at 2.5 Å", "Co₂FeAl ends, before relaxing and in one cell of its face, in Co, Fe at 0.8 Å, Co at 1.6 Å, Al at 2.4 Å", "the potential has no spin, and was given V in place of Mn, Ni in place of Co and Cr in place of Fe", "in the search, magnetic Mn₅Ge₃ kept its bulk's structure throughout", "in the search, ferromagnetic Co₂FeAl kept its bulk's structure throughout"], "other_endings": ["in the same DFT with Co₂FeAl ending in Fe, Co at 0.8 Å, Al at 1.6 Å, Co at 2.4 Å, which ranks 0.60 J/m² behind: contact potential +0.60 eV and work of separation 3.86 J/m², with a bare work function of 4.32 eV for Co₂FeAl and Fe–Ge nearest across (its joined cell's furthest atom, of Co, moved 0.29 Å)", "in the same DFT with Mn₅Ge₃ ending in Mn₃Ge₃, Mn₂ at 1.2 Å, Mn₃Ge₃ at 2.5 Å and Co₂FeAl ending in Fe, Co at 0.8 Å, Al at 1.6 Å, Co at 2.4 Å, which ranks 0.91 J/m² behind: contact potential −0.16 eV and work of separation 3.61 J/m², with a bare work function of 4.48 eV for Mn₅Ge₃, a bare work function of 4.32 eV for Co₂FeAl and Co–Ge nearest across (its joined cell's furthest atom, of Fe, moved 0.22 Å)"], "bonding": "shortest distance across 2.33 Å (Co–Ge, the film's atom first); contacts within 1.17 times their covalent radii and 0.7 Å of both atoms' shortest: Co–Ge 6.7 per nm² at 2.33 Å, Co–Mn 31.5 per nm² at 2.41–2.79 Å, Fe–Mn 20.2 per nm² at 2.70–2.88 Å", "magnetism": ["bulk Mn₅Ge₃ is ferromagnetic, with 2.8 to 3.5 µB on Mn and 15.3 µB for each formula unit, which came lowest from 7 collinear starts in VASP's r²SCAN before it was relaxed, by 80 meV for each magnetic atom; longer and non-collinear orders weren't tried, and the real crystal's may differ", "in our DFT code's spheres, which differ from VASP's, its magnetic atoms nearest the interface have 3.2 to 3.7 µB on Mn, against 3.6 to 3.9 µB on Mn at the bare face; inside the slab they have 3.4 µB on Mn", "with spins started as in the bulk, the joined cell has 143.8 µB, and its parts 150.1"], "moments_of_the_structures_atoms_bohr_magnetons": [3.74, 3.74, 3.74, -0.19, -0.19, -0.19, 3.15, 3.15, 3.43, 3.43, 3.43, -0.16, -0.16, -0.16, 2.75, 2.75, 3.4, 3.4, 3.41, -0.17, -0.17, -0.17, 2.68, 2.68, 3.42, 3.42, 3.42, -0.17, -0.17, -0.17, 2.77, 2.77, 3.68, 3.68, 3.68, -0.15, -0.15, -0.15, 3.23, 3.23, -0.09, 1.41, 2.95, 1.4, -0.08, 1.36, 2.96, 1.33, -0.07, 1.39, 3.0, 1.43, -0.09, 1.8, 3.0, 1.59, -0.1, 1.41, 2.95, 1.39, -0.07, 1.36, 2.96, 1.32, -0.07, 1.39, 2.97, 1.43, -0.09, 1.51, 3.0, 1.59, -0.09, 1.41, 2.95, 1.4, -0.07, 1.36, 2.96, 1.32, -0.07, 1.39, 2.97, 1.43, -0.09, 1.51, 3.0, 1.59], "structure": {"cell_A": [[7.166, 0.0, 0.0], [-3.583, 6.206, 0.0], [0.0, 0.0, 38.4]], "symbols": "Mn Mn Mn Ge Ge Ge Mn Mn Mn Mn Mn Ge Ge Ge Mn Mn Mn Mn Mn Ge Ge Ge Mn Mn Mn Mn Mn Ge Ge Ge Mn Mn Mn Mn Mn Ge Ge Ge Mn Mn Al Co Fe Co Al Co Fe Co Al Co Fe Co Al Co Fe Co Al Co Fe Co Al Co Fe Co Al Co Fe Co Al Co Fe Co Al Co Fe Co Al Co Fe Co Al Co Fe Co Al Co Fe Co", "substrate_atoms": 40, "positions_from_the_learned_potential_A": [[4.45, 4.71, 7.29], [5.44, -0.0, 7.29], [0.86, 1.5, 7.29], [5.75, 2.45, 7.29], [2.83, 0.0, 7.29], [2.17, 3.76, 7.29], [0.0, 4.14, 8.54], [3.58, 2.07, 8.54], [6.3, 1.5, 9.78], [1.73, 0.0, 9.78], [2.72, 4.71, 9.78], [5.0, 3.76, 9.78], [4.34, -0.0, 9.78], [1.41, 2.45, 9.78], [3.58, 2.07, 11.03], [0.0, 4.14, 11.03], [4.45, 4.71, 12.27], [5.44, -0.0, 12.27], [0.86, 1.5, 12.27], [5.75, 2.45, 12.27], [2.83, 0.0, 12.27], [2.17, 3.76, 12.27], [0.0, 4.14, 13.52], [3.58, 2.07, 13.52], [6.3, 1.5, 14.76], [1.73, 0.0, 14.76], [2.72, 4.71, 14.76], [5.0, 3.76, 14.76], [4.34, -0.0, 14.76], [1.41, 2.45, 14.76], [3.58, 2.07, 16.01], [0.0, 4.14, 16.01], [4.45, 4.71, 17.25], [5.44, -0.0, 17.25], [0.86, 1.5, 17.25], [5.75, 2.45, 17.25], [2.83, 0.0, 17.25], [2.17, 3.76, 17.25], [0.0, 4.14, 18.5], [3.58, 2.07, 18.5], [-1.18, 2.07, 31.11], [0.01, 0.0, 30.33], [1.21, 2.07, 29.55], [-1.18, 2.07, 28.76], [0.01, 0.0, 27.98], [1.21, 2.07, 27.2], [-1.18, 2.07, 26.42], [0.01, 0.0, 25.64], [1.21, 2.07, 24.86], [-1.18, 2.07, 24.07], [0.01, 0.0, 23.29], [1.21, 2.07, 22.51], [-1.18, 2.07, 21.73], [0.01, 0.0, 20.95], [1.21, 2.07, 20.17], [-1.18, 2.07, 19.38], [2.4, 4.14, 31.11], [3.59, 2.07, 30.33], [-2.38, 4.14, 29.55], [2.4, 4.14, 28.76], [3.59, 2.07, 27.98], [-2.38, 4.14, 27.2], [2.4, 4.14, 26.42], [3.59, 2.07, 25.64], [-2.38, 4.14, 24.86], [2.4, 4.14, 24.07], [3.59, 2.07, 23.29], [-2.38, 4.14, 22.51], [2.4, 4.14, 21.73], [3.59, 2.07, 20.95], [-2.38, 4.14, 20.17], [2.4, 4.14, 19.38], [2.4, 0.0, 31.11], [0.01, 4.14, 30.33], [4.79, 0.0, 29.55], [2.4, 0.0, 28.76], [0.01, 4.14, 27.98], [4.79, 0.0, 27.2], [2.4, 0.0, 26.42], [0.01, 4.14, 25.64], [4.79, 0.0, 24.86], [2.4, 0.0, 24.07], [0.01, 4.14, 23.29], [4.79, 0.0, 22.51], [2.4, 0.0, 21.73], [0.01, 4.14, 20.95], [4.79, 0.0, 20.17], [2.4, 0.0, 19.38]], "relaxed_positions_A": [[4.45, 4.71, 7.29], [5.44, 0.0, 7.29], [0.86, 1.5, 7.29], [5.75, 2.45, 7.29], [2.83, 0.0, 7.29], [2.17, 3.76, 7.29], [0.0, 4.14, 8.54], [3.58, 2.07, 8.54], [6.3, 1.5, 9.78], [1.73, 0.0, 9.78], [2.72, 4.71, 9.78], [5.0, 3.76, 9.78], [4.34, 0.0, 9.78], [1.41, 2.45, 9.78], [3.58, 2.07, 11.03], [0.0, 4.14, 11.03], [4.45, 4.71, 12.27], [5.44, 0.0, 12.27], [0.86, 1.5, 12.27], [5.75, 2.45, 12.27], [2.83, 0.0, 12.27], [2.17, 3.76, 12.27], [-0.0, 4.14, 13.5], [3.58, 2.07, 13.5], [6.3, 1.5, 14.78], [1.73, 0.0, 14.78], [2.72, 4.71, 14.78], [4.99, 3.77, 14.76], [4.35, 0.0, 14.76], [1.41, 2.44, 14.76], [3.58, 2.07, 15.98], [0.0, 4.14, 15.98], [4.45, 4.71, 17.62], [5.44, 0.0, 17.62], [0.87, 1.5, 17.62], [5.72, 2.51, 17.19], [2.89, 0.0, 17.19], [2.14, 3.7, 17.19], [0.0, 4.14, 18.6], [3.58, 2.07, 18.6], [-1.19, 2.07, 31.32], [0.0, 0.01, 30.54], [1.2, 2.07, 29.76], [-1.19, 2.07, 28.98], [0.0, 0.01, 28.19], [1.2, 2.07, 27.41], [-1.19, 2.07, 26.63], [0.0, 0.01, 25.85], [1.2, 2.07, 25.07], [-1.19, 2.07, 24.24], [0.0, 0.01, 23.41], [1.2, 2.07, 22.63], [-1.19, 2.07, 21.85], [0.0, 0.01, 20.79], [1.21, 2.1, 20.23], [-1.16, 2.03, 19.46], [2.39, 4.14, 31.32], [3.59, 2.07, 30.54], [-2.38, 4.14, 29.76], [2.39, 4.14, 28.98], [3.59, 2.07, 28.19], [-2.38, 4.14, 27.41], [2.39, 4.14, 26.63], [3.59, 2.07, 25.85], [-2.38, 4.14, 25.07], [2.39, 4.15, 24.24], [3.59, 2.07, 23.44], [-2.39, 4.15, 22.63], [2.4, 4.15, 21.85], [3.59, 2.07, 21.01], [-2.37, 4.11, 20.23], [2.42, 4.19, 19.46], [2.39, 0.01, 31.32], [0.0, 4.14, 30.54], [4.78, 0.01, 29.76], [2.39, 0.01, 28.98], [0.0, 4.14, 28.19], [4.78, 0.01, 27.41], [2.39, 0.01, 26.63], [0.0, 4.14, 25.85], [4.78, 0.01, 25.07], [2.39, 0.01, 24.24], [0.0, 4.14, 23.44], [4.78, 0.01, 22.63], [2.38, 0.01, 21.85], [0.0, 4.14, 21.01], [4.75, 0.0, 20.23], [2.34, 0.0, 19.46]], "largest_force_eV_per_A": 0.032}, "run_times": ["structure search with the learned potential PET-MAD and D3 (88 atoms): 193 s on 16 vCPUs (AMD EPYC).", "r²SCAN+rVV10 relaxation of a slab in our DFT code, 9 runs (40 to 88 atoms): 262 to 4,167 s each on 16 vCPUs (AMD EPYC).", "r²SCAN+rVV10 single point of a slab in our DFT code, 3 runs (88 atoms): 346 to 825 s each on 60 vCPUs (Intel Xeon).", "r²SCAN+rVV10 single point of a slab in our DFT code, 4 runs (40 to 48 atoms): 108 to 236 s each on 16 vCPUs (AMD EPYC)."]}